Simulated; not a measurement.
{"series": "Binding of L, with a charge of −1, to give Mn(II) with 2 × L, at a net charge of 0", "what_changes": "the ligand L", "about": "These values are gathered from the members' own records, and the series may have further members that aren't given here. A pair of members is compared in the methods that have both. The methods disagree on it if two put it in opposite orders, each by more than any stated margin, and it's otherwise too close to tell if one is within that margin. Signs are counted likewise. A percentage is null where the mean size is within the margin. Agreement between methods doesn't show that they're right.", "quantities": [{"quantity": "log₁₀ K of binding, with 12 outer waters", "methods_and_checks": ["Single points in def2-TZVPD and SMD water, with any CCSD(T) in a local approximation (DLPNO) and near its basis limit, on B3LYP-D4's structures and vibrations of the lowest forms that a learned potential proposed, at 25 °C. Any CCSD(T) has ωB97M-V's outer waters. All methods share their arrangements, which scatter by about 6 kJ/mol a solute, so small differences between members may be chance. Against 553 binding constants that were measured, or follow from measured constants, ωB97M-V's values with 12 outer waters were 2.5 powers of ten off on average (50% of their mean size), with a mean error of +1.8. The other methods' average misses were: PBE0-D3(BJ) 3.3, r²SCAN-D4 2.9, CCSD(T) 2.5 (on 131). Between like-charged cases that differ only in the ion or the ligand, the 2741 changes were off by 67% of their measured mean size, and 92% of the 1754 of a power of ten or more had the right sign. Within one oxidation state, the 2708 changes were off by 67% of their measured mean size, and 92% of the 1736 of a power of ten or more had the right sign. The check of ωB97M-V, whose marks were 2 powers of ten, 50% and 85%, was missed."], "members": [{"member": "5-aminotetrazolate, as CH₂N₅⁻", "note": "[Mn(CH₂N₅)(H₂O)₅]⁺ + CH₂N₅⁻ ⇌ [Mn(CH₂N₅)₂(H₂O)₄] + H₂O.", "ωB97M-V": 2.2, "PBE0-D3(BJ)": 1.7, "r²SCAN-D4": 1.6}, {"member": "acetate, as C₂H₃O₂⁻", "note": "[Mn(C₂H₃O₂)(H₂O)₄]⁺ + C₂H₃O₂⁻ ⇌ [Mn(C₂H₃O₂)₂(H₂O)₃] + H₂O. Its record lists a doubt.", "ωB97M-V": 3.0, "PBE0-D3(BJ)": 3.2, "r²SCAN-D4": 2.7}, {"member": "chloride, as Cl⁻", "note": "[MnCl(H₂O)₅]⁺ + Cl⁻ ⇌ [MnCl₂(H₂O)₄] + H₂O.", "ωB97M-V": 1.3, "PBE0-D3(BJ)": 1.3, "r²SCAN-D4": 0.8}, {"member": "fluoride, as F⁻", "note": "[MnF(H₂O)₅]⁺ + F⁻ ⇌ [MnF₂(H₂O)₄] + H₂O.", "ωB97M-V": 0.6, "PBE0-D3(BJ)": 0.7, "r²SCAN-D4": 1.1}, {"member": "glycinate, as C₂H₄NO₂⁻", "note": "[Mn(C₂H₄NO₂)(H₂O)₄]⁺ + C₂H₄NO₂⁻ ⇌ [Mn(C₂H₄NO₂)₂(H₂O)₂] + 2 H₂O.", "ωB97M-V": 2.6, "PBE0-D3(BJ)": 2.7, "r²SCAN-D4": 1.3}, {"member": "nitrate, as NO₃⁻", "note": "[Mn(NO₃)(H₂O)₅]⁺ + NO₃⁻ ⇌ [Mn(NO₃)₂(H₂O)₄] + H₂O.", "ωB97M-V": 2.1, "PBE0-D3(BJ)": 2.7, "r²SCAN-D4": 3.2}, {"member": "peroxide, as HO₂⁻", "note": "[Mn(HO₂)(H₂O)₅]⁺ + HO₂⁻ ⇌ [Mn(HO₂)₂(H₂O)₄] + H₂O.", "ωB97M-V": 0.1, "PBE0-D3(BJ)": 0.3, "r²SCAN-D4": -0.1}, {"member": "phosphate, as H₂PO₄⁻", "note": "[Mn(H₂PO₄)(H₂O)₅]⁺ + H₂PO₄⁻ ⇌ [Mn(H₂PO₄)₂(H₂O)₄] + H₂O.", "ωB97M-V": 0.6, "PBE0-D3(BJ)": 1.2, "r²SCAN-D4": 0.5}, {"member": "silicate, as H₃SiO₄⁻", "note": "[Mn(H₃SiO₄)(H₂O)₅]⁺ + H₃SiO₄⁻ ⇌ [Mn(H₃SiO₄)₂(H₂O)₄] + H₂O.", "ωB97M-V": 2.2, "PBE0-D3(BJ)": 1.6, "r²SCAN-D4": 1.1}], "agreement": {"margin": 0.5, "all methods": {"on_each_member's_sign": {"agree": 7, "disagree": 0, "too_close_to_tell": 2}, "on_each_pair's_order": {"agree": 15, "disagree": 0, "too_close_to_tell": 21}}, "PBE0-D3(BJ) against ωB97M-V": {"on_each_member's_sign": {"agree": 8, "disagree": 0, "too_close_to_tell": 1}, "on_each_pair's_order": {"agree": 20, "disagree": 0, "too_close_to_tell": 16}, "mean_difference": 0.0778, "mean_absolute_difference_as_percent_of_the_mean_size": 19.7, "mean_absolute_difference_in_changes_between_members_as_percent_of_their_mean_size": 39.6}, "r²SCAN-D4 against ωB97M-V": {"on_each_member's_sign": {"agree": 7, "disagree": 0, "too_close_to_tell": 2}, "on_each_pair's_order": {"agree": 18, "disagree": 0, "too_close_to_tell": 18}, "mean_difference": -0.278, "mean_absolute_difference_as_percent_of_the_mean_size": 38.8, "mean_absolute_difference_in_changes_between_members_as_percent_of_their_mean_size": 72.4}}}, {"quantity": "log₁₀ K of binding, with no outer waters", "methods_and_checks": ["Single points in def2-TZVPD and SMD water, with any CCSD(T) in a local approximation (DLPNO) and near its basis limit, on B3LYP-D4's structures and vibrations of the lowest forms that a learned potential proposed, at 25 °C. Each species' form was chosen by ωB97M-V, allowing for outer waters, and so needn't be its lowest without them, or in another method. Against 553 binding constants that were measured, or follow from measured constants, ωB97M-V's values with no outer waters were 9.3 powers of ten off on average (185% of their mean size), with a mean error of +9.3. The other methods' average misses were: PBE0-D3(BJ) 10.0, r²SCAN-D4 10.1, LC-ωPBE-D3(BJ) 10.4, CCSD(T) 9.1 (on 188). Between like-charged cases that differ only in the ion or the ligand, the 2741 changes were off by 121% of their measured mean size, and 93% of the 1754 of a power of ten or more had the right sign. Within one oxidation state, the 2708 changes were off by 120% of their measured mean size, and 93% of the 1736 of a power of ten or more had the right sign. The check of ωB97M-V, whose marks were 2 powers of ten, 50% and 85%, was missed."]}, {"quantity": "the product's shortest bond from the centre to that ligand, in Å", "methods_and_checks": ["B3LYP-D4 in C-PCM water, with no outer waters. Each species' form was chosen by ωB97M-V, allowing for outer waters, and so needn't be its lowest without them, or in another method."], "members": [{"member": "5-aminotetrazolate, as CH₂N₅⁻", "note": "In [Mn(CH₂N₅)₂(H₂O)₄].", "B3LYP-D4": 2.194}, {"member": "acetate, as C₂H₃O₂⁻", "note": "In [Mn(C₂H₃O₂)₂(H₂O)₃].", "B3LYP-D4": 2.109}, {"member": "chloride, as Cl⁻", "note": "In [MnCl₂(H₂O)₄].", "B3LYP-D4": 2.454}, {"member": "fluoride, as F⁻", "note": "In [MnF₂(H₂O)₄].", "B3LYP-D4": 2.009}, {"member": "glycinate, as C₂H₄NO₂⁻", "note": "In [Mn(C₂H₄NO₂)₂(H₂O)₂].", "B3LYP-D4": 2.172}, {"member": "nitrate, as NO₃⁻", "note": "In [Mn(NO₃)₂(H₂O)₄].", "B3LYP-D4": 2.319}, {"member": "peroxide, as HO₂⁻", "note": "In [Mn(HO₂)₂(H₂O)₄].", "B3LYP-D4": 2.086}, {"member": "phosphate, as H₂PO₄⁻", "note": "In [Mn(H₂PO₄)₂(H₂O)₄].", "B3LYP-D4": 2.157}, {"member": "silicate, as H₃SiO₄⁻", "note": "In [Mn(H₃SiO₄)₂(H₂O)₄].", "B3LYP-D4": 2.075}]}]}